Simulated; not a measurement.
{"formula": "(H3O)In(HPO3)2", "space_group": "P6_3mc", "property": "lattice thermal conductivity", "of": {"temperature_K": 300}, "method": {"name": "harmonic phonons by finite displacements in r²SCAN+rVV10", "program": "Our DFT code for the forces and phonopy 4.13 for the interpolation, with our own scripts for the force constants and sums", "known_error": "In our tests of r²SCAN, 11 of 136 crystals with a measured structure had an imaginary mode, and in 7 crystals whose lowest mode was at 20i to 73i cm⁻¹, VASP's lay within 9 cm⁻¹ of it."}, "notes": ["The remaining notes are on the crystal's structure and ground state.", "The gap in r²SCAN+rVV10 is typically 20 to 30% too narrow, by our tests."], "caution": "Some of these results are doubtful; see the notes after them.", "structure": {"cell": {"a": 5.52, "c": 12.239}, "sites": [["In", "2b", "1/3", "2/3", 0], ["H", "2a", 0, 0, 0.0477], ["H", "2b", "1/3", "2/3", 0.7421], ["H", "6c", 0.2346, 0.7654, 0.3335], ["P", "2a", 0, 0, 0.4336], ["P", "2b", "1/3", "2/3", 0.6285], ["O", "2b", "1/3", "2/3", 0.3091], ["O", "6c", 0.1515, 0.8485, 0.8916], ["O", "6c", 0.4858, 0.5142, 0.5941]], "relaxed_in": "r²SCAN+rVV10", "starting_structure": "a measured one from the Crystallography Open Database"}, "values": {"conductivity_W_per_m_K": null}, "ground_state": {"method": "r²SCAN+rVV10", "program": "our DFT code", "energy_above_hull_meV_per_atom": 55, "magnetic_order": "none"}, "notes_on_the_results": {"notes": ["No conductivity was calculated, since the Boltzmann equation needs every phonon to be real.", "There are imaginary modes at 4 of the 4 wavevectors that were calculated. The lowest calculated mode is 520i cm⁻¹ at Γ. It has 87% of its kinetic energy on H and 13% on O, and moves the atoms mostly perpendicular to c. H moves furthest. So the crystal would distort at 0 K, unless zero-point motion prevents it. Heat can make such a structure stable, which harmonic phonons can't show.", "The remaining notes are on the crystal's structure and ground state.", "Its cell's c ends 7% shorter than in the measured structure from which it began. The calculation leaves out thermal and zero-point expansion."]}, "run_times": {"this_property": ["Our DFT code, r²SCAN+rVV10 single point (30 atoms, 32 k-points): 21 s on 4 vCPUs (AMD EPYC).", "Our DFT code, r²SCAN+rVV10 single point, 90 runs: from 7 s (30 atoms, 32 k-points) to 21 s (60 atoms, 16 k-points) on 16 vCPUs, summing to 20 min.", "Our DFT code, r²SCAN DFPT permittivity and Born charges with their ground state (30 atoms, 32 k-points, further k-points of its own for the field's response): 17 s on 16 vCPUs (AMD EPYC).", "phonopy, phonon spectrum and thermal properties from given force constants (30 atoms): 6 s on 4 vCPUs (AMD EPYC).", "phonopy, phonon density of states from given force constants (30 atoms): 3 s on 4 vCPUs (AMD EPYC).", "Together these used 5.4 vCPU-hours."]}}